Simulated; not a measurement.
{"formula": "BaNdSn2S6", "space_group": "Pmc2_1", "property": "electric field gradients and quadrupole couplings", "method": {"name": "r²SCAN", "program": "our DFT code", "known_error": "In our tests on 74 crystals, 83 quadrupole couplings of various elements lay typically 10% from the measured ones, and within 25% four times in five, though small ones can be far off."}, "notes": ["The gradients are for atoms at rest. Vzz is the tensor's principal value of largest size. A coupling is the size of eQVzz/h, for the isotope's tabulated quadrupole moment Q (Stone, IAEA, INDC(NDS)-0833, 2021). A site's number counts its element's sites in the structure's order.", "Spin–orbit coupling is left out, which can move the gradients at and beside Sn. In our tests it moved some heavy elements' by next to nothing, and Bi's in Bi₂Se₃ by over half.", "Any hyperfine field from the 4f moments of Nd is left out.", "The remaining notes are on the crystal's structure and ground state.", "Nd is calculated as trivalent, with its 4f electrons held in the core, so their moment and levels are left out. Its PAW file is pslibrary's, regenerated with an added f projector that was set by agreement with VASP.", "The ground state's values with spin–orbit coupling are our DFT code's without it, plus the changes that VASP finds in r²SCAN, since our DFT code can't add it with our PAW files that hold 4f electrons in the core."], "caution": "Some of these results are doubtful; see the notes after them.", "structure": {"cell": {"a": 4.021, "b": 20.205, "c": 12.032}, "sites": [["Ba", "2a", 0, 0.0792, 0], ["Ba", "2a", 0, 0.3644, 0.4365], ["Nd", "2a", 0, 0.1216, 0.365], ["Nd", "2a", 0, 0.4197, 0.059], ["Sn", "2a", 0, 0.2517, 0.776], ["Sn", "2b", 0.5, 0.0901, 0.6748], ["Sn", "2b", 0.5, 0.2496, 0.1852], ["Sn", "2b", 0.5, 0.4238, 0.7349], ["S", "2a", 0, 0.0149, 0.7397], ["S", "2a", 0, 0.1653, 0.6028], ["S", "2a", 0, 0.2582, 0.0645], ["S", "2a", 0, 0.4924, 0.78], ["S", "2b", 0.5, 0.043, 0.4779], ["S", "2b", 0.5, 0.1228, 0.1875], ["S", "2b", 0.5, 0.1593, 0.8472], ["S", "2b", 0.5, 0.2317, 0.3867], ["S", "2b", 0.5, 0.3181, 0.6357], ["S", "2b", 0.5, 0.3639, 0.9157], ["S", "2b", 0.5, 0.3726, 0.2206], ["S", "2b", 0.5, 0.4761, 0.539]], "relaxed_in": "r²SCAN", "starting_structure": "a measured one from the Crystallography Open Database"}, "values": {"sites": {"Ba1": {"Vzz_1e21_V_per_m2": -3.12, "asymmetry": 0.07, "isotope": "137Ba", "quadrupole_coupling_size_MHz": 17.8, "highest_NQR_line_MHz": 8.9}, "Ba2": {"Vzz_1e21_V_per_m2": -2.51, "asymmetry": 0.08, "isotope": "137Ba", "quadrupole_coupling_size_MHz": 14.3, "highest_NQR_line_MHz": 7.17}, "Nd1": {"Vzz_1e21_V_per_m2": null}, "Nd2": {"Vzz_1e21_V_per_m2": null}, "Sn1": {"Vzz_1e21_V_per_m2": -4.6, "asymmetry": 0.14}, "Sn2": {"Vzz_1e21_V_per_m2": -7.83, "asymmetry": 0.52}, "Sn3": {"Vzz_1e21_V_per_m2": 5.57, "asymmetry": 0.27}, "Sn4": {"Vzz_1e21_V_per_m2": 9.18, "asymmetry": 0.32}, "S1": {"Vzz_1e21_V_per_m2": -11.4, "asymmetry": 0.82, "Vzz_axis": "at 88° to its shortest bond (to Sn)", "isotope": "33S", "quadrupole_coupling_size_MHz": 19.1, "highest_NQR_line_MHz": 10.6}, "S2": {"Vzz_1e21_V_per_m2": 4.29, "asymmetry": 0.72, "Vzz_axis": "along a", "isotope": "33S", "quadrupole_coupling_size_MHz": 7.2, "highest_NQR_line_MHz": 3.9}, "S3": {"Vzz_1e21_V_per_m2": -13.7, "asymmetry": 0.51, "Vzz_axis": "at 88° to its shortest bond (to Sn)", "isotope": "33S", "quadrupole_coupling_size_MHz": 23.0, "highest_NQR_line_MHz": 12.0}, "S4": {"Vzz_1e21_V_per_m2": -12.3, "asymmetry": 0.49, "Vzz_axis": "at 88° to its shortest bond (to Sn)", "isotope": "33S", "quadrupole_coupling_size_MHz": 20.7, "highest_NQR_line_MHz": 10.7}, "S5": {"Vzz_1e21_V_per_m2": 8.66, "asymmetry": 0.0, "Vzz_axis": "towards a neighbouring Sn", "isotope": "33S", "quadrupole_coupling_size_MHz": 14.5, "highest_NQR_line_MHz": 7.27}, "S6": {"Vzz_1e21_V_per_m2": 7.05, "asymmetry": 0.19, "Vzz_axis": "at 15° to its shortest bond (to Sn)", "isotope": "33S", "quadrupole_coupling_size_MHz": 11.8, "highest_NQR_line_MHz": 5.95}, "S7": {"Vzz_1e21_V_per_m2": 8.38, "asymmetry": 0.16, "Vzz_axis": "towards a neighbouring Sn", "isotope": "33S", "quadrupole_coupling_size_MHz": 14.1, "highest_NQR_line_MHz": 7.06}, "S8": {"Vzz_1e21_V_per_m2": 10.2, "asymmetry": 0.4, "Vzz_axis": "towards a neighbouring Sn", "isotope": "33S", "quadrupole_coupling_size_MHz": 17.2, "highest_NQR_line_MHz": 8.81}, "S9": {"Vzz_1e21_V_per_m2": 10.2, "asymmetry": 0.24, "Vzz_axis": "towards a neighbouring Sn", "isotope": "33S", "quadrupole_coupling_size_MHz": 17.1, "highest_NQR_line_MHz": 8.63}, "S10": {"Vzz_1e21_V_per_m2": 9.99, "asymmetry": 0.07, "Vzz_axis": "towards a neighbouring Sn", "isotope": "33S", "quadrupole_coupling_size_MHz": 16.8, "highest_NQR_line_MHz": 8.39}, "S11": {"Vzz_1e21_V_per_m2": 8.08, "asymmetry": 0.0, "Vzz_axis": "towards a neighbouring Sn", "isotope": "33S", "quadrupole_coupling_size_MHz": 13.6, "highest_NQR_line_MHz": 6.78}, "S12": {"Vzz_1e21_V_per_m2": 6.79, "asymmetry": 0.03, "Vzz_axis": "towards a neighbouring Sn", "isotope": "33S", "quadrupole_coupling_size_MHz": 11.4, "highest_NQR_line_MHz": 5.7}}}, "ground_state": {"method": "r²SCAN", "program": "our DFT code", "energy_above_hull_meV_per_atom": 0, "magnetic_order_without_4f_moments": "none"}, "notes_on_the_results": {"notes": ["In 10²¹ V/m², Vzz comes out as +6.21 (asymmetry 0.72) at Nd1 and −9.97 (asymmetry 0.78) at Nd2. That isn't given as a value, since the 4f electrons are frozen as a round shell, which leaves out their own gradient.", "By Löwdin's projections, S1's p orbital along the axis of Vzz holds 1.75 electrons, and the two across it 1.47 each on average; S3's p orbital along the axis of Vzz holds 1.77 electrons, and the two across it 1.42 each on average; S4's p orbital along the axis of Vzz holds 1.76 electrons, and the two across it 1.44 each on average. These counts move charge from anions to cations, so they compare only between sites with like neighbours, and to about 0.03 electron. In our tests such counts followed large changes of a gradient, but not always those of about 10%.", "Where the asymmetry is near 1, Vzz's sign and axis say little.", "The remaining notes are on the crystal's structure and ground state.", "At its size, the gap in r²SCAN is typically 20 to 40% too narrow, by our tests, and can be under half the real one."]}, "run_times": {"this_property": ["Our DFT code, r²SCAN single point with electric field gradients (40 atoms, 40 k-points): 55 s on 16 vCPUs (AMD EPYC).", "Our DFT code, r²SCAN single point (40 atoms, 40 k-points): 82 s on 16 vCPUs (AMD EPYC).", "Together these used 37 vCPU-minutes."]}}